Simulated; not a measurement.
{"formula": "TaS5", "space_group": "P2_1/m", "property": "lattice thermal conductivity", "of": {"temperature_K": 300}, "method": {"name": "harmonic phonons by finite displacements in r²SCAN+rVV10", "program": "Our DFT code for the forces and phonopy 4.13 for the interpolation, with our own scripts for the force constants and sums", "known_error": "In our tests of r²SCAN, 11 of 136 crystals with a measured structure had an imaginary mode, and in 7 crystals whose lowest mode was at 20i to 73i cm⁻¹, VASP's lay within 9 cm⁻¹ of it."}, "notes": ["The electrons are smeared by 0.15 eV, which weakens any anomaly that comes from the Fermi surface.", "In a metal an imaginary mode can depend on the functional: in our test on a compound without moments, one of about 70i cm⁻¹ in r²SCAN was a real 75 in PBEsol.", "The k-points can move a metal's low modes far: in our tests a denser mesh raised one by half in one metal, and made a large imaginary one real in another.", "Wavevectors q are in the reciprocal axes of the conventional cell.", "The values leave out spin–orbit coupling."], "caution": "Some of these results are doubtful; see the notes after them.", "structure": {"cell": {"a": 3.459, "b": 11.832, "c": 6.506, "beta": 105.35}, "sites": [["Ta", "2e", 0.2309, 0.25, 0.0852], ["S", "2e", 0.5837, 0.25, 0.8077], ["S", "4f", 0.147, 0.0499, 0.9227], ["S", "4f", 0.1451, 0.6628, 0.6651]], "relaxed_in": "r²SCAN+rVV10", "starting_structure": "a calculated one from the Alexandria database"}, "values": {"conductivity_W_per_m_K": null}, "ground_state": {"method": "r²SCAN+rVV10", "program": "our DFT code", "energy_above_hull_meV_per_atom": 101, "magnetic_order": "none"}, "notes_on_the_results": {"notes": ["No conductivity was calculated, since the Boltzmann equation needs every phonon to be real.", "The imaginary modes weren't calculated again with more k-points, although too few can make one where the bands are steep.", "There are imaginary modes at 4 of the 8 wavevectors that were calculated. The lowest calculated mode is 86i cm⁻¹ at q = (1/2, 0, 0). It has 97% of its kinetic energy on S. S moves furthest. So the crystal, as calculated, would distort at 0 K, unless zero-point motion prevents it. Heat can make such a structure stable, which harmonic phonons can't show."]}, "run_times": {"this_property": ["Our DFT code, r²SCAN+rVV10 single point, 87 runs: from 17 s (12 atoms, 288 k-points) to 70 s (24 atoms, 144 k-points) on 16 vCPUs (AMD EPYC), summing to 52 min.", "phonopy, phonon spectrum and thermal properties from given force constants (12 atoms): 2 s on 4 vCPUs (AMD EPYC).", "phonopy, phonon density of states from given force constants (12 atoms): 1 s on 4 vCPUs (AMD EPYC).", "Together these used 14 vCPU-hours."]}}